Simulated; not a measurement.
{"formula": "ZnInGaSe2S2", "space_group": "C2", "property": "infrared spectrum", "method": {"name": "r²SCAN, from the harmonic vibrations at Γ and the Born charges", "program": "dft", "known_error": "In our tests of r²SCAN on 200 measured infrared and Raman lines of 41 crystals, half of the frequencies were within 1.6% and nine in ten within 7%, soft ones worst, but no intensity was compared with a measurement."}, "notes": ["By symmetry, the optical modes are 8A + 10B, seen in both Raman and infrared spectra.", "Only a few kinds of bond are examined in naming a mode's motion, so it may also stretch others.", "The lines are at their harmonic, transverse frequencies. Stability away from Γ wasn't calculated. Intensities are areas, averaged over directions and for a mole of the formula as it's written. A relative one has the largest as 100. Brackets give the direction of the field that is absorbed. Only the main shares of the kinetic energy are given.", "The remaining notes are on the crystal's structure and ground state.", "The gap in r²SCAN is typically 20 to 30% too narrow, by our tests."], "values": {"infrared_active_lines": 18, "strongest_line_cm-1": 297, "its_intensity_km_per_mol": 393, "total_intensity_km_per_mol": 1782, "highest_polar_longitudinal_frequency_cm-1": 355, "lines": [{"frequency_cm-1": 75, "symmetry": "B (⊥ b)", "relative_intensity": 3, "raman_active": true, "kinetic_energy": "Se 47%, In 28%, Zn 16%"}, {"frequency_cm-1": 84, "symmetry": "A (∥ b)", "relative_intensity": 1, "raman_active": true, "kinetic_energy": "In 41%, Zn 36%, Se 19%"}, {"frequency_cm-1": 94, "symmetry": "B (⊥ b)", "relative_intensity": 7, "raman_active": true, "kinetic_energy": "In 30%, S 29%, Ga 27%"}, {"frequency_cm-1": 100, "symmetry": "B (⊥ b)", "relative_intensity": 2, "raman_active": true, "kinetic_energy": "Zn 31%, Se 30%, Ga 23%"}, {"frequency_cm-1": 112, "symmetry": "B (⊥ b)", "relative_intensity": 0, "raman_active": true, "kinetic_energy": "Zn 47%, In 23%, S 20%"}, {"frequency_cm-1": 129, "symmetry": "A (∥ b)", "relative_intensity": 8, "raman_active": true, "kinetic_energy": "Se 69%, Ga 29%"}, {"frequency_cm-1": 180, "symmetry": "A (∥ b)", "relative_intensity": 4, "raman_active": true, "kinetic_energy": "S 45%, Ga 24%, Se 18%"}, {"frequency_cm-1": 187, "symmetry": "B (⊥ b)", "relative_intensity": 18, "raman_active": true, "kinetic_energy": "Zn 49%, Se 42%"}, {"frequency_cm-1": 204, "symmetry": "A (∥ b)", "relative_intensity": 1, "raman_active": true, "kinetic_energy": "Se 80%"}, {"frequency_cm-1": 210, "symmetry": "B (⊥ b)", "relative_intensity": 55, "raman_active": true, "kinetic_energy": "Se 60%, In 35%"}, {"frequency_cm-1": 211, "symmetry": "A (∥ b)", "relative_intensity": 61, "raman_active": true, "kinetic_energy": "Se 62%, Zn 17%"}, {"frequency_cm-1": 243, "symmetry": "A (∥ b)", "relative_intensity": 3, "raman_active": true, "kinetic_energy": "S 44%, Ga 20%, Se 16%"}, {"frequency_cm-1": 245, "symmetry": "B (⊥ b)", "relative_intensity": 12, "raman_active": true, "kinetic_energy": "S 56%, Zn 23%", "motion": "stretches Zn–S"}, {"frequency_cm-1": 255, "symmetry": "B (⊥ b)", "relative_intensity": 42, "raman_active": true, "kinetic_energy": "Ga 61%, Se 38%"}, {"frequency_cm-1": 297, "symmetry": "B (⊥ b)", "relative_intensity": 100, "raman_active": true, "kinetic_energy": "S 80%"}, {"frequency_cm-1": 320, "symmetry": "A (∥ b)", "relative_intensity": 55, "raman_active": true, "kinetic_energy": "S 89%", "motion": "stretches Ga–S and Zn–S"}, {"frequency_cm-1": 323, "symmetry": "A (∥ b)", "relative_intensity": 27, "raman_active": true, "kinetic_energy": "S 92%"}, {"frequency_cm-1": 336, "symmetry": "B (⊥ b)", "relative_intensity": 54, "raman_active": true, "kinetic_energy": "S 74%, Ga 25%", "motion": "stretches Ga–S"}]}, "structure": {"cell": {"a": 7.875, "b": 10.731, "c": 5.643, "beta": 134.23}, "sites": [["Zn", "2a", 0, 0, 0], ["In", "2a", 0, 0.5042, 0], ["Ga", "2b", 0, 0.7602, 0.5], ["Se", "4c", 0.2279, 0.1433, 0.4767], ["S", "4c", 0.2326, 0.8715, 0.9844]], "relaxed_in": "r²SCAN", "starting_structure": "a calculated one from the Open Quantum Materials Database"}, "ground_state": {"method": "r²SCAN", "program": "dft", "energy_above_hull_meV_per_atom": 18, "magnetic_order": "none"}, "notes_on_the_results": {"notes": ["The Born charges, as means over directions and each element's atoms, are 2.08 for Zn, 2.87 for In, 2.62 for Ga, −1.73 for Se and −2.05 for S. A line's dipole needn't follow from the mean Born charges, since their principal values run from −2.23 to −0.89 for Se and from −2.59 to −1.23 for S."]}, "run_times": {"this_property": ["r²SCAN DFPT Γ-point phonons, permittivity and Born charges with their ground state (7 atoms, 96 k-points, further k-points of its own for the field's response): 63 s on 16 vCPUs (Intel Xeon)."]}}